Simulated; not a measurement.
{"formula": "Ga4Al2O9", "space_group": "P-3c1", "property": "band gap", "method": {"name": "HSE06, without phonons or spin–orbit coupling, but for the values that name the coupling", "program": "dft"}, "notes": ["HSE06's band edges were sought on its k-mesh, at points where the ground state's bands lie at or near their edges, and where its own levels pointed to a narrower gap. So a place that symmetry doesn't fix is usually taken from those bands, and is only rough.", "Coordinates of k are in the reciprocal axes of the conventional cell."], "structure": {"cell": {"a": 4.91, "c": 13.298}, "sites": [["Ga", "4d", "1/3", "2/3", 0.0228], ["Ga", "4d", "1/3", "2/3", 0.3121], ["Al", "4c", 0, 0, 0.1482], ["O", "6f", 0.2948, 0, 0.25], ["O", "12g", 0.0287, 0.3517, 0.9153]], "relaxed_in": "r²SCAN", "starting_structure": "a calculated one from the Alexandria database"}, "values": {"band_gap_eV": 5.56, "gap_type": "indirect", "valence_top_at": "near k = (0.14, 0.14, 0)", "conduction_bottom_at": "Γ", "least_direct_gap_eV": 5.7, "least_direct_gap_at": "Γ", "band_gap_with_spin_orbit_eV": 5.56}, "ground_state": {"method": "r²SCAN", "program": "dft", "energy_above_hull_meV_per_atom": 20, "band_gap_eV": 4.49, "magnetic_order": "none"}, "notes_on_the_results": {"notes": ["Spin–orbit coupling doesn't change the gap in r²SCAN on this structure, and so is taken not to change HSE06's."], "on_the_method": {"known_error": "In our tests on crystals other than halides to which it gave 4 to 6 eV, HSE06 missed 14 measured band gaps by 0.4 eV on average, nearly always too narrow, and 28 edges of absorption by as much, either way."}}, "run_times": {"this_property": ["HSE06 single point with band energies (30 atoms, 36 k-points, bands at 1 k-point): 99 s on 16 vCPUs (Intel Xeon).", "r²SCAN+SOC single point with band energies (30 atoms, 50 k-points, with a search for the band edges over many further k-points): 16 s on 16 vCPUs (AMD EPYC).", "Together these used 31 vCPU-minutes.", "Of these, the runs added for a study of the band edges with spin–orbit coupling (methods run: r²SCAN+SOC) used 4.3 vCPU-minutes.", "A calculation may also rest on runs that weren't added for it."]}}